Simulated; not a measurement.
{"formula": "Zn3Ga4Al2", "space_group": "P3m1", "property": "orbital make-up of the electronic states", "method": {"name": "r²SCAN, with Löwdin's projections of the states", "program": "our DFT code", "known_error": "In our tests on 61 crystals, our DFT code and VASP agreed within 0.05 eV on a centre and 1 point on a share nine times in ten, but another choice of orbitals often changes a share by 10 to 60% of itself, and typically moves a centre by 0.1 eV, or by 0.3 for an early metal's d and 0.7 for a metal's p."}, "notes": ["Our DFT code projects the states on free atoms' orbitals, made orthogonal by Löwdin's method, and our own script averages over energy, so counts and shares are approximate.", "A shell's centre is the mean energy of the middle 80% of its filled states, over all its element's atoms, and its marks are the means around their 10% and 90% points. Its count includes its share of the bonds, so a formally empty shell has one too.", "In our tests against measurement (in arXiv:1505.05245 and arXiv:2007.11150), r²SCAN put the d states of Zn and Cd 1.6 to 3.2 eV too high.", "Energies are from the Fermi level, and states are counted down to −17 eV. A shell may have gaps between its marks, so its centre is a mean and needn't be a level. Weight in a distant band can pull a mark far out, and the centre too.", "Densities of states are of both spins, and are converged to about 5%, except beside narrow peaks and in dips. Those at the Fermi level are averaged over about 0.1 eV, so beside a steep edge they take in its tail.", "The rest of the states lies in shells that aren't named, such as most elements' outer s, or in no orbital, as between the atoms. Most metals' empty p shells aren't projected on, so their neighbours' counts and shares take in part of that weight."], "structure": {"cell": {"a": 2.791, "c": 22.065}, "sites": [["Zn", "1a", 0, 0, 0], ["Zn", "1a", 0, 0, 0.3315], ["Zn", "1b", "1/3", "2/3", 0.6566], ["Ga", "1a", 0, 0, 0.5479], ["Ga", "1a", 0, 0, 0.767], ["Ga", "1b", "1/3", "2/3", 0.1052], ["Ga", "1b", "1/3", "2/3", 0.89], ["Al", "1b", "1/3", "2/3", 0.2282], ["Al", "1b", "1/3", "2/3", 0.4357]], "relaxed_in": "r²SCAN", "starting_structure": "a calculated one from the Alexandria database"}, "values": {"filled_shells": {"Zn 3d": {"electrons_per_atom": 10.0, "centre_eV": -7.86, "lower_mark_eV": -8.3, "upper_mark_eV": -7.4}, "Ga 4s": {"electrons_per_atom": 1.3, "centre_eV": -5.56, "lower_mark_eV": -10.4, "upper_mark_eV": -1.1}, "Ga 4p": {"electrons_per_atom": 2.1, "centre_eV": -4.5, "lower_mark_eV": -9.4, "upper_mark_eV": -0.8}, "Al 3p": {"electrons_per_atom": 2.3, "centre_eV": -4.4, "lower_mark_eV": -9.0, "upper_mark_eV": -0.8}}, "states_at_the_fermi_level_per_eV_per_atom": 0.34, "mean_states_per_eV_per_atom_in_ranges_from_the_fermi_level": {"−1.5 to 0 eV": 0.33, "−0.3 to 0 eV": 0.33, "0 to 0.3 eV": 0.36, "0 to 1.5 eV": 0.36}, "shares_at_the_fermi_level_percent": {"Ga 4p": 37, "Al 3p": 19, "Ga 4s": 15, "Zn 3d": 1, "the rest": 28}, "states_at_the_fermi_level_per_eV_per_atom_of_its_element": {"Zn 3d": 0.01, "Ga 4s": 0.12, "Ga 4p": 0.29, "Al 3p": 0.29}}, "ground_state": {"method": "r²SCAN", "program": "our DFT code", "energy_above_hull_meV_per_atom": 126, "magnetic_order": "none"}, "notes_on_the_results": {"notes": ["Within 1.5 eV of the Fermi level the density of states, per eV and atom and averaged over about 0.1 eV, is highest (0.43) at the upper end of that range. Within 1.5 eV of the Fermi level it is lowest (0.30) at −1.45 eV."]}, "run_times": {"this_property": ["Our DFT code, r²SCAN single point with density of states (9 atoms, 675 k-points, 2,187-point k-mesh for the density of states): 33 s on 16 vCPUs (Intel Xeon)."]}}